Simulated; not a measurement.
{"step": "WO2Cl2* → WOCl2* + O*", "covered_by": "O*, 15 in the cell, or 12.1 a nm²", "face": "tetragonal WSi₂(112)", "about": "Part of a network of reactions for the thermal atomic layer deposition of WSi2 on itself. The slab was cut from the crystal at rev-vdW-DF2's lattice (a = 3.226, c = 7.858 Å), and is 8.4 Å thick, with its lowest 57% of atoms held and Si outermost. In rev-vdW-DF2 it had the lowest surface energy of 19 endings of 9 low-index faces that aren't polar, each in its smallest cell, at chemical potentials midway between those of the film's equilibria with its two neighbouring solids. In rev-vdW-DF2's tests of this slab with Cl, CO and an adatom, a finer k-mesh than the energies' moved an energy of adsorption by up to 0.005 eV (0.3%), a wider cell (where the site was the same) by 0.04 eV (2.4%), and more held layers by 0.09 eV (5.5%), where the percentages are of those energies' mean size. Its outer atoms shift off their symmetric places, in patterns that lie within 0.02 eV a cell of one another. The film is taken to be this form of the crystal, though it may grow in another, or be amorphous.", "method": "Plane-wave PAW DFT in our DFT code. rev-vdW-DF2 made the structures and vibrations, from starts that learned potentials proposed, and r²SCAN+rVV10, optB88-vdW and RPBE are single points on those structures. optB88-vdW is close kin to rev-vdW-DF2, so their agreement shows little. RPBE has no dispersion, so it binds large fragments too weakly, to the slab and to each other. A star marks what is adsorbed. Energies are electronic, with no zero-point energy unless they say so. PET-MAD ran with D3 dispersion. The slab is W24Si60, with its lowest 48 atoms held, in a cell of 1.24 nm² by 25 Å, with a dipole correction. Its k-mesh is 2×2 shifted for structures and 3×3 for energies, which are extrapolated from a Gaussian smearing of 0.2 eV. Each energy had a search for lower electronic states. rev-vdW-DF2's also tested for a magnet, and the other methods have spin only where it found one. In a bond or a structure the slab's atoms are marked (s) and the layer's (l), and z is from the slab's highest atom under the layer alone. Atoms count as bonded within 1.22 times the sum of their covalent radii plus 0.1 Å, and hollows of different stacking aren't told apart. Wavenumbers are with the slab held still, so by the reduced mass the stretch of a bond to one of its atoms is too low, by up to about half where that atom is much the lighter. The layer is held still too, so the stretch of a heavy atom's bond to one of its light atoms can be several times too low. The layer's copies are spectators, and whatever the equation names is added to them. Every structure has that same count, which stay whole on the slab but are arranged anew, and its energy is taken against the layer alone, as its own search arranged it, which needn't be the lowest way. What is added can squeeze the spectators into the rest of a small cell, which can cost more than on a wide face at this coverage. Only a metal atom that is added, bare or in a complex, may bond to spectators, and not if one of its ligands is their like. Any other bond to one counts as another species, and so as another step. Whether such a layer would form, or last at a process's temperature, isn't tested here. Each reactant and product is at its lowest found, in a cell of its own with the whole layer. But WO2Cl2* was sought by landing the free molecule, so a lower form may lie behind a barrier. A path may pass through such a form, and the values still count from the given one.", "the_layer_alone_in_rev-vdW-DF2": {"copies_by_their_bonds": {"O to 2 Si": 9, "O to 2 Si and 1 W": 6}, "copies_under_a_slab_atom": 3, "it_rebuilds_the_face": "It moves atoms of the slab by up to about 1.4 Å."}, "search": "The learned potential PET-MAD began 18 scans and 40 guesses with the bonds half made, tried tops in 80 further arrangements of the spectators, and refined the lowest. Another search began from a low pose of WO2Cl2* that DFT had relaxed, and DFT also tried pulling that apart. DFT tried only the lowest few paths, and a lower one may exist. Moves between sites, of the spectators too, are taken to be faster than the step.", "known_errors": ["Against 15 barriers of small molecules on Ru, Rh, Ir and NiAl, derived from measurements (three are those of functionals that match molecular beams, one of them RPBE), the mean absolute error was 0.41 eV (46% of the mean size) in rev-vdW-DF2, 0.50 (55%) in r²SCAN+rVV10, 0.35 (39%) in optB88-vdW and 0.16 (18%) in RPBE. On average rev-vdW-DF2 put the 7 from the gas 0.56 eV (77%) too low, the 5 splittings on the surface 0.29 eV (31%) too low and the 3 recombinations 0.28 eV (22%) too high. In rev-vdW-DF2, 29 differences between them of over 0.2 eV (0.87 on average) were 58% off, and 86% had the right sign. So rev-vdW-DF2 missed our pass mark (0.2 eV and 25%, with differences under 50% off and 85% right in sign). RPBE met it. Trends between faces are barely tested. No measured case had a halogen, a precursor or a large ligand, or was on Mo or a silicide.", "In all 26 whole reactions that were checked against tabulated enthalpies (of metal halides, carbonyls and RuO₄), all four methods put the way from the gaseous precursor to the film too far uphill, by a mean 1.6 to 1.9 eV a molecule (47% to 57% of the mean size). Their spread doesn't show this error, and how it's shared among the steps is unknown.", "That check is of clean faces. Among spectators only two values were checked, water's binding among O on Ru and CO's barrier to burning among O on Rh (with 0.44 of a layer, against the measured 0.5), and the mean absolute error was 0.18 eV (20% of the mean size) in rev-vdW-DF2, 0.33 (37%) in r²SCAN+rVV10, 0.18 (21%) in optB88-vdW and 0.27 (30%) in RPBE. These are too few for a pass.", "A lower arrangement may exist. A fragment that is no step's reactant has seldom had such a start.", "Of 161 random states and tops on covered faces, a search twice as long from another seed found one lower by over 0.1 eV for 29 (18%), by 1.12 eV at most, and only a higher one for 25. It found one for 1 of the 2 that had none.", "In 14 random cases with no spin in the narrower cells, VASP's r²SCAN+rVV10 gave the saddles' heights over their two ends within 0.008 eV of this program's on average (1.0% of their mean size), and 0.04 eV at worst."], "outcome": "On the lowest proposed path DFT couldn't converge this step's saddle, so the barrier is only an estimate, which may be too high or too low. The top is no stationary point: DFT relaxed it with its reacting coordinates held where PET-MAD's path was highest, and with springs on any other bond within the adsorbate that was about to part. ", "top_above_the_reactants_eV": {"clean": {"rev-vdW-DF2": 1.09, "r²SCAN+rVV10": 1.17, "optB88-vdW": 1.03, "RPBE": 1.17}}, "top_above_the_free_molecule_eV": {"clean": {"rev-vdW-DF2": -1.85, "r²SCAN+rVV10": -2.16, "optB88-vdW": -1.95, "RPBE": -0.28}}, "entrance": "PET-MAD pressed the molecule through the layer onto the slab and lifted it off in several ways, and DFT relaxed only the highest point of the lowest one or two, with the height of its centre held and springs that keep its bonds from stretching far, which can raise it. A point whose layer then moved by over 0.8 Å is passed over, so the easiest way in may be lower. It lay 2.8 Å from the slab, and at 4.55 eV against the free molecule in rev-vdW-DF2. It was still 1.2 Å above the layer there, so that energy probably comes from bending the molecule or rearranging the layer, which weren't told apart. It may be a real cost of getting ready to bind, or may be the search's. The layer moved by up to 0.3 Å in that relaxation, so a point further in may lie higher.", "in_rev-vdW-DF2": {"apart": {"WO2Cl2*": "W to 4 Si and 1 W; Cl to 1 Si; O to 1 Si (×2)", "O*": "O to 1 Si and 1 W"}, "at_the_top": {"bonds_to_the_slab_Å": {"W1–Si(s)": [2.46, 2.66, 2.77], "W1–W(s)": [2.62], "Cl2–Si(s)": [2.16], "O4–Si(s)": [1.71], "O5–Si(s)": [1.66, 1.69]}, "own_bonds_Å": {"W1–Cl2": 2.69, "W1–Cl3": 2.28, "W1–O4": 1.82}, "bader_charge_e": -2.66, "bader_charges_e": {"W1": 1.26, "Cl2": -0.66, "Cl3": -0.46, "O4": -1.19, "O5": -1.61}, "work_function_eV": {"the_layer_alone": 5.66, "with_it": 5.8}, "wavenumbers_cm-1": "69 108 111 120 126 161 180 219 278 307 374 394 584 775 801", "to_the_nearest_spectators_Å": ["O4–O(l) 2.42", "O4–O(l) 2.74", "Cl2–O(l) 2.89"]}}, "notes": ["In RPBE the reactant lies above the free molecule at this structure, so barriers and rates from that state mean little there."], "doubts": ["Some of these results are doubtful; see the notes after them."], "notes_on_the_results": {"doubts": ["WO2Cl2*, with the layer, moves an atom of the slab by about 1.97 Å, so it doesn't simply lie on the face as that was cut.", "In rev-vdW-DF2 4 of 6 starts of WO2Cl2* didn't stay as they were. The lowest of those bonded to a spectator, or changed or pushed off one, 0.07 eV below the given state, which may be short-lived.", "On PET-MAD 12 of 112 starts of WO2Cl2* broke up, so it may split where it reaches the slab, as most of those starts put it in a ready hole in the layer. Its state is only the lowest that stayed whole.", "On PET-MAD 13 of 112 starts of WO2Cl2* on the clean face broke up, so it may split as it lands. Its state is only the lowest that stayed whole.", "O*, with the layer, moves an atom of the slab by about 1.69 Å, so it doesn't simply lie on the face as that was cut.", "O* on the clean face moves distant atoms of the slab by up to 0.49 Å, so its energy may include a change of the face itself.", "The top, with the layer, moves an atom of the slab by about 1.94 Å, so it doesn't simply lie on the face as that was cut.", "Another path has a saddle in rev-vdW-DF2, at +2.17 eV from this top."]}, "run_times": ["a search for a fragment's layers with the learned potential PET-MAD (113 atoms): 4,256 s on 16 vCPUs (AMD EPYC).", "anneals by molecular dynamics, and relaxations with a learned potential, and not DFT (99 atoms): 131 s on one shared H100.", "relaxations with a learned potential, and not DFT (99 atoms): 2 s on one shared H100.", "rev-vdW-DF2 relaxation of a slab in our DFT code, 3 runs (99 atoms): 96 to 123 s each on 16 vCPUs (AMD EPYC, Intel Xeon).", "rev-vdW-DF2 single point on a slab in our DFT code, with a search for lower electronic states, 3 runs (99 to 104 atoms): 31 to 369 s each on 16 vCPUs (AMD EPYC, Intel Xeon).", "a search for a fragment's poses with the learned potential PET-MAD (89 atoms): 1,208 s on 16 vCPUs (AMD EPYC).", "a search for a step's saddles with the learned potential PET-MAD, 3 runs (89 to 104 atoms): 738 to 1,532 s each on 16 vCPUs (AMD EPYC, Intel Xeon).", "a search for a fragment's poses among spectators with the learned potential PET-MAD (104 atoms): 1,549 s on 16 vCPUs (AMD EPYC).", "rev-vdW-DF2 search for a saddle and its ends in our DFT code, with the learned potential PET-MAD choosing the steps, 3 runs (104 atoms): 696 to 14,071 s each on 16 vCPUs (AMD EPYC, Intel Xeon).", "r²SCAN+rVV10 single point on a slab in our DFT code, with a search for lower electronic states, 2 runs (99 to 104 atoms): 160 to 218 s each on 16 vCPUs (AMD EPYC, Intel Xeon).", "optB88-vdW single point on a slab in our DFT code, with a search for lower electronic states, 2 runs (99 to 104 atoms): 53 to 78 s each on 16 vCPUs (AMD EPYC, Intel Xeon).", "RPBE single point on a slab in our DFT code, with a search for lower electronic states, 2 runs (99 to 104 atoms): 56 to 61 s each on 16 vCPUs (AMD EPYC, Intel Xeon).", "rev-vdW-DF2 force constants of an adsorbate by finite differences in our DFT code (104 atoms): 502 s on 16 vCPUs (Intel Xeon)."]}